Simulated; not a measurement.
{"formula": "BaAl3Ge2", "space_group": "C2/m", "property": "relaxed structure and formation energy", "method": {"name": "r²SCAN", "program": "dft", "known_error": "On alloys and other crystals with few anions or none in our tests, it missed measured formation enthalpies by 0.05 eV per atom and volumes by 1.5% on average. Its competing phases and elements may have used any of our builds. Put on one zero, their energies agreed within 0.13 meV per atom in nine of ten, but about one magnetic run in fifty ended in another state."}, "notes": ["A learned potential took the relaxation's first steps, and DFT finished it. No distortion of lower symmetry was looked for, except any that an order of spins or orbitals brings, so the crystal may be unstable against one.", "The hull is built from a list of measured and predicted phases of these elements, in the same method. Most of those were relaxed by a learned potential and then loosely by DFT, which in a few left the potential's cell as it was.", "The states at the Fermi level are averaged over about 0.1 eV.", "A label such as Al1 counts that element's sites, in the structure's order.", "The formation energy is relative to bcc Ba, fcc Al and diamond Ge.", "Our list of phases has no other structure of this formula, so none was compared."], "values": {"formation_energy_eV_per_atom": -0.311, "energy_above_hull_meV_per_atom": 101, "cohesive_energy_eV_per_atom": 3.74, "band_gap_eV": 0.0, "states_at_fermi_level_per_eV_per_atom": 0.17, "unenhanced_sommerfeld_coefficient_mJ_per_K2_per_mol_of_atoms": 0.41, "density_g_per_cm3": 4.29, "volume_Å3_per_atom": 23.48, "magnetic_order": "none", "dimensions_of_bonding": 3, "is_polar": false, "nearest_neighbours_Å": {"Al–Ge": 2.53, "Ba–Ge": 3.41}, "neighbours": {"Ba": "7 Ge (4 at 3.41, 1 at 3.47 and 2 at 3.57 Å) and 2 Al at 3.64 Å", "Al1": "3 Ge (1 at 2.60 and 2 at 2.63 Å) and 5 Al (1 at 2.68, 2 at 2.97 and 2 at 3.14 Å)", "Al2": "2 Ge at 2.53 and 2.60 Å, 5 Al (2 at 2.65, 1 at 2.68 and 2 at 2.97 Å) and 2 Ba at 3.64 Å", "Al3": "3 Ge (2 at 2.56 and 1 at 2.61 Å) and 3 Al (1 at 2.58 and 2 at 3.14 Å)", "Ge1": "4 Al (2 at 2.56 and 2 at 2.60 Å) and 3 Ba (2 at 3.41 and 1 at 3.47 Å)", "Ge2": "4 Al (1 at 2.53, 1 at 2.61 and 2 at 2.63 Å) and 4 Ba (2 at 3.41 and 2 at 3.57 Å)"}, "shortest_distances_of_other_pairs_Å": {"Ge–Ge": 3.61}, "lowest_mixture_of_other_formulas": [{"formula": "BaAl2Ge2", "space_group": "Pnma", "share_of_atoms": 0.833, "formation_energy_eV_per_atom": -0.495, "structure_is_from": "the Materials Project"}, {"formula": "Al", "share_of_atoms": 0.167}], "energy_above_that_mixture_meV_per_atom": 101}, "structure": {"cell": {"a": 16.103, "b": 4.265, "c": 9.611, "beta": 121.38}, "sites": [["Ba", "4i", 0.1431, 0, 0.0509], ["Al", "4i", 0.0882, 0, 0.3994], ["Al", "4i", 0.2822, 0, 0.5955], ["Al", "4i", 0.4314, 0, 0.3485], ["Ge", "4i", 0.1697, 0, 0.7147], ["Ge", "4i", 0.4645, 0, 0.788]], "relaxed_in": "r²SCAN", "before_relaxation": {"source": "a calculated one from the Alexandria database", "space_group": "C2/m", "cell": {"a": 16.068, "b": 4.377, "c": 9.503, "beta": 121.58}, "sites": [["Ba", "4i", 0.1475, 0, 0.0589], ["Al", "4i", 0.0795, 0, 0.3909], ["Al", "4i", 0.2813, 0, 0.5905], ["Al", "4i", 0.431, 0, 0.3446], ["Ge", "4i", 0.167, 0, 0.7129], ["Ge", "4i", 0.4662, 0, 0.798]]}}, "notes_on_the_results": {"notes": ["No moments survive from a start with parallel spins.", "It has no gap, as the valence and conduction bands overlap, by at least 0.44 eV."]}, "run_times": {"relaxation_and_ground_state": ["The learned potential PET-MAD, first guess at the structure, which DFT may not use (12 atoms): 10 s on 4 vCPUs (AMD EPYC).", "r²SCAN single point, 2 runs (12 atoms): 13 s (40 k-points, spin-polarised) and 14 s (120 k-points, light settings) on 4 vCPUs (AMD EPYC).", "r²SCAN single point, 2 runs (12 atoms): 7 s (120 k-points, spin-polarised, light settings) and 9 s (324 k-points) on 16 vCPUs (AMD EPYC).", "r²SCAN relaxation, 2 runs (12 atoms, 6 steps): 12 s (144 k-points) and 18 s (324 k-points) on 16 vCPUs (AMD EPYC).", "r²SCAN single point with band energies, 3 runs (12 atoms, 160 k-points): from 8 s (bands at 62 k-points) to 17 s (bands at 225 k-points) on 16 vCPUs (AMD EPYC), summing to 35 s.", "Together these used 24 vCPU-minutes."]}}